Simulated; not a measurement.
{"formula": "Sb2Te2S", "space_group": "R-3m", "property": "lattice thermal conductivity", "of": {"temperature_K": 300}, "method": {"name": "the phonons' Boltzmann equation with three-phonon, four-phonon and isotope scattering, and wave-like tunnelling between branches, on forces from r²SCAN+rVV10", "program": "The DFT code, phono3py 4.13 and FourPhonon 1.3, with our own scripts for the force constants", "known_error": "In our test of r²SCAN+rVV10 near 300 K on 14 crystals of layers or chains, and none of molecules, it was typically a factor of 1.4 from the measured value, and mostly too high."}, "notes": ["The crystal is taken as perfectly ordered, and any mixing of its elements on one kind of site, as in a solid solution, would usually lower the conductivity, and greatly if their masses differ widely.", "The conductivity is a mean over directions, for the perfect lattice as it is at 0 K, whether or not that survives to this temperature.", "The force constants were fitted to the forces in 114 randomly displaced supercells, without the long-range forces of Born charges, for which the crystal's gap in r²SCAN+rVV10 is too narrow.", "Across weak bonds the value is the least sure: in three layered crystals, other random supercells moved it by 11 to 24%, and the ratio of the best direction to the worst by up to 37%.", "The strongest bonds set the cubic forces' share, which says little of a loosely held atom.", "The carriers' medians are weighted by the heat that each mode carries, and that of the free path needn't be the product of the other two. These medians follow whichever modes still carry the heat, so more scattering can raise them.", "The carriers' speed along a direction is only its part that way, and the figures that name no direction are of the mean.", "Branches are counted from the lowest at each wavevector.", "The phonons' mesh has 2,601 wavevectors, and a listed mode's share of the heat is that of all its equivalent wavevectors together. The modes nearest Γ also stand for the longer waves that the mesh misses, so their shares, and those of the lowest frequencies, depend on the mesh.", "Tunnelling between branches is in the conductivity, and is left out of the shares of the heat and of the medians.", "The grains' walls are taken to scatter every phonon. The values by axis within one grain have the bulk crystal's tunnelling.", "Wavevectors q are in the reciprocal axes of the conventional cell.", "The values leave out spin–orbit coupling.", "The remaining notes are on the crystal's structure and ground state.", "Without spin–orbit coupling, a narrow gap in r²SCAN+rVV10 of a compound of Sb, Te, Hg or Tl can be too wide as well as too narrow.", "With spin–orbit coupling a gap in r²SCAN+rVV10 is usually too narrow, so it needn't be nearer the real one than the gap without."], "caution": "Some of these results are doubtful; see the notes after them.", "structure": {"cell": {"a": 4.156, "c": 30.055}, "sites": [["Sb", "6c", 0, 0, 0.3887], ["Te", "6c", 0, 0, 0.2199], ["S", "3a", 0, 0, 0]], "relaxed_in": "r²SCAN+rVV10", "starting_structure": "a calculated one from the Alexandria database"}, "values": {"conductivity_W_per_m_K": 1.6, "conductivity_by_axis_W_per_m_K": {"a": 2.1, "b": 2.1, "c": 0.55}, "isotopically_pure_conductivity_W_per_m_K": 1.6, "conductivity_in_100_nm_grains_W_per_m_K": 1.3, "conductivity_by_axis_within_one_100_nm_grain_W_per_m_K": {"a": 1.7, "b": 1.7, "c": 0.32}, "frequency_below_which_heat_is_carried_in_100_nm_grains_cm-1": {"50%": 44, "90%": 129}, "percent_of_heat_by_the_lowest_three_branches_in_100_nm_grains": 62, "lattice_thermal_diffusivity_mm2_per_s": 1.2, "isochoric_heat_capacity_MJ_per_m3_K": 1.35, "heat_carriers": {"median_free_path_nm": 16, "median_speed_km_per_s": 1.6, "median_lifetime_ps": 11, "percent_of_heat_capacity_that_carries_half_the_heat": 1.8}, "heat_carriers_along_the_best_direction": {"median_speed_km_per_s": 1.4, "median_lifetime_ps": 9.1, "percent_of_heat_capacity_that_carries_half_the_heat": 1.6}, "heat_carriers_along_the_worst_direction": {"median_speed_km_per_s": 1.1, "median_lifetime_ps": 50, "percent_of_heat_capacity_that_carries_half_the_heat": 0.06}, "frequency_below_which_heat_is_carried_cm-1": {"50%": 34, "90%": 118}, "percent_of_heat_by_frequency_cm-1": {"0 to 20": 20, "20 to 40": 38, "40 to 60": 16, "60 to 80": 6, "80 to 100": 6, "100 to 120": 4, "120 to 140": 3, "140 to 160": 2, "over 160": 4}, "percent_of_heat_by_branch": {"1": 22, "2": 23, "3": 25, "4": 4, "5": 4, "6": 3, "7 to 15": 19}, "modes_that_carry_the_most_heat": [{"branch": 3, "at": "q = (1/17, 0, 0)", "equivalent_wavevectors": 6, "frequency_cm-1": 20, "speed_km_per_s": 3.6, "lifetime_ps": 22, "percent_of_heat": 2.8}, {"branch": 3, "at": "q = (0, 0, 1/3)", "equivalent_wavevectors": 2, "frequency_cm-1": 9, "speed_km_per_s": 2.3, "lifetime_ps": 200, "percent_of_heat": 2.3}, {"branch": 3, "at": "q = (1/17, 0, 1/3)", "equivalent_wavevectors": 6, "frequency_cm-1": 20, "speed_km_per_s": 3.3, "lifetime_ps": 26, "percent_of_heat": 2.1}, {"branch": 1, "at": "q = (1/17, 0, 0)", "equivalent_wavevectors": 6, "frequency_cm-1": 9, "speed_km_per_s": 1.8, "lifetime_ps": 69, "percent_of_heat": 2.1}, {"branch": 3, "at": "q = (0, 1/17, 1/3)", "equivalent_wavevectors": 6, "frequency_cm-1": 23, "speed_km_per_s": 3.4, "lifetime_ps": 22, "percent_of_heat": 1.9}, {"branch": 2, "at": "q = (1/17, 0, 0)", "equivalent_wavevectors": 6, "frequency_cm-1": 12, "speed_km_per_s": 2.1, "lifetime_ps": 40, "percent_of_heat": 1.7}, {"branch": 1, "at": "q = (0, 1/17, 1/3)", "equivalent_wavevectors": 6, "frequency_cm-1": 10, "speed_km_per_s": 1.5, "lifetime_ps": 86, "percent_of_heat": 1.4}, {"branch": 3, "at": "q = (1/17, 1/17, 1/3)", "equivalent_wavevectors": 12, "frequency_cm-1": 34, "speed_km_per_s": 2.8, "lifetime_ps": 15, "percent_of_heat": 1.4}], "heat_capacity_weighted_anharmonic_linewidth_percent_of_frequency": 5.1, "cubic_forces_at_classical_thermal_displacements_percent_of_harmonic": 18, "four_phonon_percent_of_heat_carrying_phonons_scattering": 14, "tunnelling_percent_of_conductivity": 13}, "ground_state": {"method": "r²SCAN+rVV10", "program": "dft", "energy_above_hull_meV_per_atom": 2, "magnetic_order": "none"}, "notes_on_the_results": {"notes": ["The conductivity would be 17% higher without four-phonon scattering, and 1% lower in the relaxation-time approximation.", "Our own correction for the longest sound waves, which phono3py's mesh samples poorly, gives 7% of the conductivity.", "Tunnelling isn't calculated again for the mean values without four-phonon scattering, with one isotope of each element and in grains, but is held at 0.21 W/(m K).", "By the fitted force constants, the lowest optical mode at Γ is 42 cm⁻¹, moving the atoms mostly perpendicular to c, with 61% of its kinetic energy on Sb and 39% on Te; and the lowest mode of the waves that double the cell, at q = (0, 0, 3/2), is 16 cm⁻¹, moving the atoms mostly perpendicular to c, with 53% of its kinetic energy on Sb and 42% on Te. Under 40 cm⁻¹ the fit can be off by tens of cm⁻¹, and can hide a weak instability.", "At 300 K its phonons are strongly damped. Heat then also shifts their frequencies, which is left out, and can change the value by a third or more.", "A separate calculation of its harmonic spectrum, by frozen waves, found no imaginary mode at its own wavevectors."]}, "run_times": {"this_property": ["Drawing of randomly displaced supercells: 1 s on 4 vCPUs (AMD EPYC).", "r²SCAN+rVV10 single point, 118 runs: from 9 s (30 atoms, 16 k-points) to 63 s (25 atoms, 36 k-points) on 16 vCPUs, summing to 38 min.", "phono3py and FourPhonon, phonon Boltzmann transport with three-phonon scattering and randomly sampled four-phonon processes, after a fit of force constants to given forces (5 atoms, 2,601 three-phonon q-points): 6.3 min on 16 vCPUs (AMD EPYC).", "Together these used 12 vCPU-hours."]}}